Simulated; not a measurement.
{"title": "Co-reactant's ligand exchange, on hydroxylated α-Al₂O₃(0001), with 15.3 bridging OH per nm²: first AlMe₃ monomer binds at O–H and loses Me as CH₄; then the grafted group loses Me as CH₄ to another O–H; and in this step H₂O replaces the grafted group's Me with OH, releasing CH₄", "sort": "co-reactant's ligand exchange", "process": "Steps of this sort occur in a co-reactant's half-cycle of atomic layer deposition. These molecules and this surface are one of many combinations that were calculated for comparison, and need not be a working process.", "equation": "(O)₂AlMe* + H₂O → (O)₂Al(OH)* + CH₄", "notation": "A star marks what is bound to the surface. The atoms before a grafted atom count the surface's hydrogens that its ligands have taken, and it may be bonded to more. Me is methyl.", "surface": "hydroxylated α-Al₂O₃(0001), with 15.3 bridging OH per nm², carrying the product of O–H* + AlMe₃ → O–AlMe₂* + CH₄, and then of O–H* + O–AlMe₂* → (O)₂AlMe* + CH₄. Its Al atom is bonded to two O and one OH of the face's own", "molecules": ["AlMe₃, trimethylaluminium (TMA)", "H₂O, water", "CH₄, methane"], "series": [{"series": "on several surfaces: first AlMe₃ monomer binds at X–H and loses Me as CH₄; then the grafted group loses Me as CH₄ to another X–H; and in this step H₂O replaces the grafted group's Me with OH, releasing CH₄", "what_changes": "the surface", "here": "hydroxylated α-Al₂O₃(0001), with 15.3 bridging OH per nm²"}, {"series": "on hydroxylated α-Al₂O₃(0001), with 15.3 bridging OH per nm²: first AlL₃ binds at O–H and loses L as HL; then the grafted group loses L as HL to another O–H; and in this step H₂O replaces the grafted group's L with OH, releasing HL", "what_changes": "the ligand L", "here": "Me"}, {"series": "on hydroxylated α-Al₂O₃(0001), with 15.3 bridging OH per nm²: H₂O replaces one Me of grafted AlMe₃ monomer", "what_changes": "the number of ligands lost to the surface before", "here": 2}], "method": {"slab": "The slab was cut from the bulk crystal, with 4 Al–O₃–Al layers, of which the lowest is held. Each outer Al was replaced by three H. Its back is bare and relaxed. The cell has r²SCAN+rVV10's own lattice constants. For this record DFT relaxed all but the 35 held atoms of the slab's 157 (Al₅₀CH₂₂O₈₄), in a periodic cell of 12.58 by 12.58 Å at 120° (1.37 nm²) that is 22.5 Å high.", "dft": "Plane-wave PAW DFT in our DFT code, with a cutoff of 540 eV (around which the plane waves fade out), the Γ point alone, Gaussian smearing of 0.01 eV and a dipole correction. Each gas is one molecule in a box, at the same cutoff. Structures were converged on r²SCAN+rVV10's own forces, to 0.03 eV/Å unless a doubt says otherwise, by our optimiser, in which a learned potential only chooses the next point. Each energy is then a single point with a search for lower electronic states, magnetic ones included. The values in HSE06-D3(BJ), rev-vdW-DF2, RPBE and ωB97M-V are such single points on r²SCAN+rVV10's structures, and not those methods' own minima or saddles. RPBE has no dispersion term, so can put a state that dispersion binds, as it does a large adsorbed molecule, far too high.", "search": "Paths were searched with the potential PET-MAD (PET-MAD-S 1.6, learned from r²SCAN without spin), with D3(BJ) added. From 4 choices of reacting atoms it relaxed 202 poses with the bonds half made, tried to climb from 33 of them to saddles, and drove the bonds from 20 other starts, and found 41 paths, repeats included. The choices were of these sorts: at the grafted Al, with the molecule's hydrogen going straight to the Me; at the grafted Al, with the molecule's proton passed on by an OH bonded to two Al; at the grafted Al, with the molecule's proton passed on by an OH bonded to three Al. A second learned potential made 156 further searches for saddles and relaxed 200 poses of the adsorbed gas. 7 of the lowest paths were then tried in DFT. The record gives one that runs downhill from the gas if there is one, and otherwise the lowest, preferring those without side reactions. Each saddle has a negative curvature in DFT, and was followed down on both sides. A lower path, or another reaction altogether, may exist. Any barrier between the gas and the path's start wasn't searched for in DFT.", "zero_point_terms": "They are harmonic, from the vibrations of 12 atoms at and around the reacting bonds, with all the others held. Each is for r²SCAN+rVV10's own states, and needn't suit a method whose value is between others.", "warnings": "The optimiser's points go through the program's interface for dynamics, which can warn of a trajectory's energy whenever the search jumps to an unrelated structure. A real change of electronic state at a given structure shows against its single point, and is then listed as a doubt."}, "known_errors": ["This sort of step missed our check against measurements. Against 4 measured apparent activation energies, of silanes with silica's OH and of water with Al–CH₃, with zero-point terms added, r²SCAN+rVV10 was off by 0.27 eV on average (31% of their mean size), and too low in 2. On the same structures the error was 0.26 eV (30%) in HSE06-D3(BJ), 0.28 eV (33%) in rev-vdW-DF2, 0.48 eV (56%) in RPBE. Of 5 differences over 0.3 eV between those cases, r²SCAN+rVV10 had the right sign in 3, and was off by 0.45 eV (55%) on average. One reference was measured in supercritical CO₂, and one is our slope through two measured rates. No barrier of a metal precursor, or on a nitride, was checked. As a rough test of energies, one molecule's ligand exchanges in r²SCAN+rVV10 released this share of a whole cycle's measured heat, which includes the film's condensation: 72% for Al₂O₃.", "In 97 random steps of this kind, searched with one potential, a second search with twice the tries found a path more than 0.1 eV lower, or one with no barrier, in 16, where barriers averaged 0.9 eV. Three slower ones hadn't ended, and neither search can find a mechanism that wasn't among its routes.", "On our structures, mostly of non-metals, VASP's single points repeated 133 of r²SCAN+rVV10's barriers to 0.008 eV on average (1% of their mean size), and 159 reaction energies to 0.012 eV (1%). A finer k-mesh moved such values by under 0.01 eV on average (under 1%), and by 0.17 eV at most.", "Energies are electronic ones, extrapolated to no smearing, with no zero-point, thermal or entropy terms and no spin–orbit coupling. They hold for this slab and coverage, and the slab's size wasn't varied for this case."], "reacting_bonds": {"site_and_mechanism": "at the grafted Al, with the molecule's hydrogen going straight to the Me", "bonds_to_form": ["H159–C154", "Al153–O158"], "bonds_to_break": ["O158–H159", "Al153–C154"]}, "outcome": "One saddle was found on the path.", "values": [{"quantity": "barrier", "definition": "The energy of the saddle less that of the path's start.", "eV": {"r²SCAN+rVV10": 1.12, "HSE06-D3(BJ)": 1.23, "rev-vdW-DF2": 1.14, "RPBE": 1.21, "ωB97M-V": 1.27}, "agreement": "The slab's 4 methods with dispersion span 0.15 eV, or 13% of r²SCAN+rVV10's value.", "zero_point_term_to_add_eV": {"r²SCAN+rVV10": -0.1}}, {"quantity": "saddle's energy from the gas", "definition": "The energy of the saddle less that of the reactants apart. It's negative where the saddle lies below the gas's level.", "eV": {"r²SCAN+rVV10": 0.42, "HSE06-D3(BJ)": 0.57, "rev-vdW-DF2": 0.5, "RPBE": 0.93, "ωB97M-V": 0.63}, "agreement": "The slab's 4 methods with dispersion agree on the sign, and span 0.21 eV, or 50% of r²SCAN+rVV10's value. RPBE, without dispersion, has the same sign as r²SCAN+rVV10.", "zero_point_term_to_add_eV": {"r²SCAN+rVV10": 0.01}}, {"quantity": "reverse barrier", "definition": "The energy of the saddle less that of the path's end.", "eV": {"r²SCAN+rVV10": 2.17, "HSE06-D3(BJ)": 2.21, "rev-vdW-DF2": 2.13, "RPBE": 2.28, "ωB97M-V": 2.32}, "agreement": "The slab's 4 methods with dispersion span 0.19 eV, or 9% of r²SCAN+rVV10's value.", "zero_point_term_to_add_eV": {"r²SCAN+rVV10": -0.08}}, {"quantity": "adsorption energy", "definition": "The energy of the path's start less that of the reactants apart. It's negative where the gas binds, before it reacts. Only places near the reacting sites were searched.", "eV": {"r²SCAN+rVV10": -0.7, "HSE06-D3(BJ)": -0.66, "rev-vdW-DF2": -0.64, "RPBE": -0.28, "ωB97M-V": -0.64}, "agreement": "The slab's 4 methods with dispersion agree on the sign, and span 0.06 eV, or 9% of r²SCAN+rVV10's value. RPBE, without dispersion, has the same sign as r²SCAN+rVV10.", "zero_point_term_to_add_eV": {"r²SCAN+rVV10": 0.1}}, {"quantity": "reaction energy", "definition": "The energy of the products apart less that of the reactants apart. It's negative where the step releases energy. The surface after was relaxed from this path's end, and may not be in its lowest form.", "eV": {"r²SCAN+rVV10": -1.56, "HSE06-D3(BJ)": -1.44, "rev-vdW-DF2": -1.48, "RPBE": -1.45, "ωB97M-V": -1.5}, "agreement": "The slab's 4 methods with dispersion agree on the sign, and span 0.12 eV, or 8% of r²SCAN+rVV10's value. RPBE, without dispersion, has the same sign as r²SCAN+rVV10.", "zero_point_term_to_add_eV": {"r²SCAN+rVV10": 0.04}}, {"quantity": "reaction energy before anything leaves", "definition": "The energy of the path's end less that of the reactants apart.", "eV": {"r²SCAN+rVV10": -1.75, "HSE06-D3(BJ)": -1.64, "rev-vdW-DF2": -1.63, "RPBE": -1.35, "ωB97M-V": -1.7}, "agreement": "The slab's 4 methods with dispersion agree on the sign, and span 0.12 eV, or 7% of r²SCAN+rVV10's value. RPBE, without dispersion, has the same sign as r²SCAN+rVV10.", "zero_point_term_to_add_eV": {"r²SCAN+rVV10": 0.09}}, {"quantity": "desorption energy of what leaves", "definition": "The energy of the products apart less that of the path's end. It includes the surface's relaxation afterwards, and no barrier to it was searched for.", "eV": {"r²SCAN+rVV10": 0.19, "HSE06-D3(BJ)": 0.2, "rev-vdW-DF2": 0.15, "RPBE": -0.11, "ωB97M-V": 0.19}, "agreement": "The slab's 4 methods with dispersion agree on the sign, and span 0.05 eV, or 26% of r²SCAN+rVV10's value. RPBE, without dispersion, has the opposite sign to r²SCAN+rVV10.", "zero_point_term_to_add_eV": {"r²SCAN+rVV10": -0.05}}], "rate_constants": {"about": "log₁₀ of rates in s⁻¹ over one saddle at one site, by harmonic transition-state theory. Each takes its method's energies, and r²SCAN+rVV10's quantum vibrations of the atoms that the zero-point terms cover, with those under 50 cm⁻¹ raised to that. The spread is that of the methods with dispersion. It isn't the whole error, since tunnelling, other paths, anharmonic motion and the other atoms' entropy are left out. None is given where a barrier is too low for the theory, or from a molecule that the method binds by under 3kT. They haven't been checked against measurements, and aren't rates of growth or etching.", "tables": [{"of": "From the gas over the saddle. It's for a free site and an ideal gas at 1 Torr, and holds while adsorbed molecules mostly desorb again. None is given where they would mostly fill the site.", "rates": [{"celsius": 100, "log10_per_second": {"r²SCAN+rVV10": -3.8, "HSE06-D3(BJ)": -5.8, "rev-vdW-DF2": -4.8, "RPBE": -10.6, "ωB97M-V": -6.5}, "spread_in_decades": 2.7}, {"celsius": 200, "log10_per_second": {"r²SCAN+rVV10": -2.6, "HSE06-D3(BJ)": -4.2, "rev-vdW-DF2": -3.4, "RPBE": -8.0, "ωB97M-V": -4.8}, "spread_in_decades": 2.2}, {"celsius": 300, "log10_per_second": {"r²SCAN+rVV10": -1.9, "HSE06-D3(BJ)": -3.2, "rev-vdW-DF2": -2.5, "RPBE": -6.3, "ωB97M-V": -3.7}, "spread_in_decades": 1.8}, {"celsius": 400, "log10_per_second": {"r²SCAN+rVV10": -1.3, "HSE06-D3(BJ)": -2.4, "rev-vdW-DF2": -1.9, "RPBE": -5.1, "ωB97M-V": -2.8}, "spread_in_decades": 1.5}]}, {"of": "From the path's start over the saddle. The molecule can desorb instead, so this doesn't rank gases by how readily they react.", "rates": [{"celsius": 100, "log10_per_second": {"r²SCAN+rVV10": -1.8, "HSE06-D3(BJ)": -3.3, "rev-vdW-DF2": -2.1, "RPBE": -3.0, "ωB97M-V": -3.7}, "spread_in_decades": 1.9}, {"celsius": 200, "log10_per_second": {"r²SCAN+rVV10": 1.1, "HSE06-D3(BJ)": 0.0, "rev-vdW-DF2": 0.9, "RPBE": 0.2, "ωB97M-V": -0.4}, "spread_in_decades": 1.5}, {"celsius": 300, "log10_per_second": {"r²SCAN+rVV10": 3.0, "HSE06-D3(BJ)": 2.1, "rev-vdW-DF2": 2.8, "RPBE": 2.3, "ωB97M-V": 1.8}, "spread_in_decades": 1.2}, {"celsius": 400, "log10_per_second": {"r²SCAN+rVV10": 4.4, "HSE06-D3(BJ)": 3.5, "rev-vdW-DF2": 4.2, "RPBE": null, "ωB97M-V": 3.3}, "spread_in_decades": 1.1}]}, {"of": "Backwards from the path's end over the saddle. The molecule can desorb instead, so this doesn't rank gases by how readily they react.", "rates": [{"celsius": 100, "log10_per_second": {"r²SCAN+rVV10": -17.2, "HSE06-D3(BJ)": -17.6, "rev-vdW-DF2": -16.6, "RPBE": null, "ωB97M-V": -19.1}, "spread_in_decades": 2.5}, {"celsius": 200, "log10_per_second": {"r²SCAN+rVV10": -11.3, "HSE06-D3(BJ)": -11.7, "rev-vdW-DF2": null, "RPBE": null, "ωB97M-V": -12.9}}, {"celsius": 300, "log10_per_second": {"r²SCAN+rVV10": null, "HSE06-D3(BJ)": -7.8, "rev-vdW-DF2": null, "RPBE": null, "ωB97M-V": null}}]}]}, "notes": ["A separate search over sites and conformers found no product of this equation alone that lies more than 0.05 eV below this path's."], "states": {"about": "All of these are r²SCAN+rVV10's, unless a key names another method. An atom's number is its place in the cell, and a bonded neighbour is any atom within about 1.3 times the sum of the covalent radii, which at a saddle can be a mere contact. Energies count from the surface before the step, with any arriving gas far away. An imaginary wavenumber is from DFT's curvature along a direction that the optimiser's model gave, so its size is a lower limit. Stiff vibrations are the harmonic ones above 1300 cm⁻¹, of the atoms around the reacting bonds alone. A slab's gap and edges are those of the whole thin slab at its k-points, surface states and underside included, so they aren't the material's own. Where a molecule has no bound empty level, its LUMO is a state of its box. The dipole is the whole cell's, and is positive where its positive end is on top.", "in_order": [{"state": "the surface before the step", "is": "a minimum", "lengths_Å": {"Al153–C154": 1.96}, "stiff_vibrations_per_cm": [1448, 1454, 2984, 3051, 3062, 3772], "bonded_neighbours_Å": {"Al153": "O114 1.73, O133 1.74, O122 1.88, C154 1.96", "C154": "H156 1.10, H155 1.10, H157 1.10, Al153 1.96"}, "bader_charges_e": {"Al153": 2.53, "C154": -0.7}, "gap_eV": {"r²SCAN+rVV10": 5.06, "HSE06-D3(BJ)": 5.75}, "band_edges_from_the_vacuum_eV": {"r²SCAN+rVV10": {"highest_filled": -5.89, "lowest_empty": -0.82}, "HSE06-D3(BJ)": {"highest_filled": -6.63, "lowest_empty": -0.88}}, "dipole_e_Å": 0.54}, {"state": "the arriving gas", "is": "a molecule of H₂O", "lengths_Å": {"O158–H159": 0.96}, "stiff_vibrations_per_cm": [1642, 3811, 3913], "bonded_neighbours_Å": {"O158": "H159 0.96, H160 0.96", "H159": "O158 0.96"}, "bader_charges_e": {"O158": -1.13, "H159": 0.57}, "homo_lumo_gap_eV": {"r²SCAN+rVV10": 7.22, "HSE06-D3(BJ)": 7.97}}, {"state": "the path's start", "is": "a minimum", "energy_eV": -0.7, "lengths_Å": {"H159–C154": 2.68, "Al153–O158": 3.67, "O158–H159": 0.96, "Al153–C154": 1.97}, "bonded_neighbours_Å": {"Al153": "O114 1.73, O133 1.74, O122 1.89, C154 1.97", "C154": "H156 1.10, H155 1.10, H157 1.10, Al153 1.97", "O158": "H159 0.96, H160 0.99", "H159": "O158 0.96"}, "bader_charges_e": {"Al153": 2.53, "C154": -0.7, "O158": -1.22, "H159": 0.57, "sum over the atoms from the gas": -0.02}, "gap_eV": {"r²SCAN+rVV10": 5.15, "HSE06-D3(BJ)": 5.85}, "dipole_e_Å": 0.41}, {"state": "the saddle", "is": "a saddle", "energy_eV": 0.42, "lengths_Å": {"H159–C154": 1.42, "Al153–O158": 2.0, "O158–H159": 1.19, "Al153–C154": 2.3}, "angles_deg": {"O158–H159–C154": 165, "Al153–C154–H159": 55, "H159–O158–Al153": 67, "C154–Al153–O158": 74}, "imaginary_wavenumber_per_cm": 979, "bonded_neighbours_Å": {"Al153": "O114 1.73, O133 1.73, O122 1.94, O158 2.00, H159 1.89, C154 2.30", "C154": "H157 1.09, H155 1.10, H156 1.10, Al153 2.30", "O158": "H160 0.97, H159 1.19, Al153 2.00", "H159": "O158 1.19, Al153 1.89"}, "bader_charges_e": {"Al153": 2.57, "C154": -0.56, "O158": -1.3, "H159": 0.47}, "gap_eV": {"r²SCAN+rVV10": 5.0, "HSE06-D3(BJ)": 5.72}, "dipole_e_Å": 0.69}, {"state": "the path's end", "is": "a minimum", "energy_eV": -1.75, "lengths_Å": {"H159–C154": 1.09, "Al153–O158": 1.73, "O158–H159": 2.71, "Al153–C154": 4.43}, "bonded_neighbours_Å": {"Al153": "O114 1.72, O158 1.73, O133 1.73, O122 1.86", "C154": "H156 1.09, H155 1.09, H157 1.09, H159 1.09", "O158": "H160 0.96, Al153 1.73", "H159": "C154 1.09"}, "bader_charges_e": {"Al153": 2.58, "C154": -0.01, "O158": -1.44, "H159": 0.01}, "gap_eV": {"r²SCAN+rVV10": 5.13, "HSE06-D3(BJ)": 5.84}, "dipole_e_Å": 0.58}, {"state": "the surface after the step", "is": "a minimum", "lengths_Å": {"Al153–O158": 1.73}, "stiff_vibrations_per_cm": [3768, 3928], "bonded_neighbours_Å": {"Al153": "O114 1.72, O158 1.73, O133 1.73, O122 1.86", "O158": "H160 0.95, Al153 1.73"}, "bader_charges_e": {"Al153": 2.58, "O158": -1.44}, "gap_eV": {"r²SCAN+rVV10": 5.16, "HSE06-D3(BJ)": 5.88}, "band_edges_from_the_vacuum_eV": {"r²SCAN+rVV10": {"highest_filled": -5.96, "lowest_empty": -0.8}, "HSE06-D3(BJ)": {"highest_filled": -6.72, "lowest_empty": -0.84}}, "dipole_e_Å": 0.54}, {"state": "the leaving gas", "is": "a molecule of CH₄", "lengths_Å": {"H159–C154": 1.09}, "bonded_neighbours_Å": {"C154": "H159 1.09, H155 1.09, H157 1.09, H156 1.09", "H159": "C154 1.09"}, "bader_charges_e": {"C154": 0.02, "H159": -0.01}, "homo_lumo_gap_eV": {"r²SCAN+rVV10": 9.74, "HSE06-D3(BJ)": 10.18}}]}, "structures": {"about": "Positions in Å of the reacting groups and the atoms that hold them, with the vacuum along +z. The slab is periodic in its plane, so two bonded atoms may be printed a cell apart. The minima and saddles are r²SCAN+rVV10's.", "the path's start": "O114 1.52 6.67 12.59; O122 -0.31 8.87 12.70; O133 -1.31 6.22 12.61; Al153 0.01 7.11 13.31; C154 -0.07 7.31 15.27; H155 0.83 7.78 15.69; H156 -0.19 6.34 15.78; H157 -0.92 7.92 15.60; O158 1.91 4.46 14.98; H159 1.74 5.33 15.35; H160 2.51 4.62 14.22", "the saddle": "O114 1.52 6.71 12.58; O122 -0.29 8.83 12.67; O133 -1.31 6.22 12.64; Al153 0.02 7.05 13.37; C154 -0.36 8.18 15.34; H155 0.41 8.96 15.26; H156 -0.43 7.96 16.41; H157 -1.33 8.61 15.08; O158 0.44 5.77 14.85; H159 0.08 6.83 15.24; H160 1.40 5.75 14.92", "the path's end": "O114 1.52 6.67 12.58; O122 -0.32 8.87 12.70; O133 -1.31 6.22 12.61; Al153 0.01 7.13 13.27; C154 -0.13 10.82 15.72; H155 0.51 11.70 15.63; H156 -0.48 10.73 16.74; H157 -0.98 10.92 15.05; O158 -0.11 7.31 14.98; H159 0.44 9.92 15.47; H160 0.67 7.26 15.54"}, "run_times": ["search for the lowest product with the learned potential PET-MAD and D3(BJ), 3 runs (160 to 167 atoms): 221 to 864 s each on 16 vCPUs (AMD EPYC, Intel Xeon).", "first guesses at the step's saddles with the learned potential PET-MAD and D3(BJ), 3 runs (160 to 167 atoms): 565 to 844 s each on 16 vCPUs (AMD EPYC).", "relaxations with a learned potential, and not DFT, 4 runs (155 to 162 atoms): 13 to 51 s each on one shared H100.", "checks of the proposed structures with the learned potential PET-MAD and D3(BJ), 4 runs (160 to 167 atoms): 36 to 213 s each on 8 vCPUs (AMD EPYC, Intel Xeon).", "r²SCAN+rVV10 relaxation in our DFT code, with the learned potential PET-MAD choosing the steps, 23 runs (154 to 162 atoms): 33 to 210 s each on 16 vCPUs (AMD EPYC, Intel Xeon).", "r²SCAN+rVV10 single point in our DFT code, with a search for lower electronic states, 26 runs (154 to 162 atoms): 41 to 160 s each on 16 vCPUs (AMD EPYC, Intel Xeon).", "r²SCAN+rVV10 relaxation of a molecule in our DFT code, with the learned potential PET-MAD choosing the steps, 4 runs (3 to 13 atoms): 12 to 58 s each on 8 vCPUs (AMD EPYC, Intel Xeon).", "r²SCAN+rVV10 single point of a molecule in our DFT code, with a search for lower electronic states, 4 runs (3 to 13 atoms): 15 to 34 s each on 8 vCPUs (AMD EPYC, Intel Xeon).", "relaxations with the learned potential PET-MAD and D3(BJ), 3 runs (155 to 162 atoms): 91 to 419 s each on 16 vCPUs (AMD EPYC, Intel Xeon).", "search for the step's paths with the learned potential PET-MAD and D3(BJ) (160 atoms): 10,463 s on 16 vCPUs (AMD EPYC).", "searches for saddles and their ends with a learned potential, and not DFT, 3 runs (160 atoms): 20 to 464 s each on one shared H100.", "turning groups about their bonds, with no energies: 2 s on 4 vCPUs (Intel Xeon).", "r²SCAN+rVV10 search for saddles and their ends in our DFT code, with the learned potential PET-MAD choosing the steps (160 atoms): 1,395 s on 16 vCPUs (Intel Xeon).", "rev-vdW-DF2 single point of a molecule in our DFT code, with a search for lower electronic states, 2 runs (3 to 5 atoms): 10 to 11 s each on 8 vCPUs (AMD EPYC).", "RPBE single point of a molecule in our DFT code, with a search for lower electronic states, 2 runs (3 to 5 atoms): 6 to 9 s each on 8 vCPUs (AMD EPYC).", "HSE06-D3(BJ) single point of a molecule in our DFT code, with a search for lower electronic states, 2 runs (3 to 5 atoms): 12 to 15 s each on 8 vCPUs (AMD EPYC).", "ωB97M-V single point of a molecule in our DFT code, with a search for lower electronic states, 2 runs (3 to 5 atoms): 34 to 40 s each on 8 vCPUs (AMD EPYC).", "rev-vdW-DF2 single point in our DFT code, with a search for lower electronic states (157 atoms): 38 s on 16 vCPUs (AMD EPYC).", "RPBE single point in our DFT code, with a search for lower electronic states (157 atoms): 68 s on 16 vCPUs (Intel Xeon).", "HSE06-D3(BJ) single point in our DFT code, with a search for lower electronic states (157 atoms): 284 s on 16 vCPUs (Intel Xeon).", "ωB97M-V single point in our DFT code, with a search for lower electronic states (157 atoms): 27 s on one H100.", "rev-vdW-DF2 single points on 4 structures in our DFT code, with a search for lower electronic states (160 atoms): 227 s on 16 vCPUs (Intel Xeon).", "RPBE single points on 4 structures in our DFT code, with a search for lower electronic states (160 atoms): 377 s on 16 vCPUs (Intel Xeon).", "HSE06-D3(BJ) single points on 4 structures in our DFT code, with a search for lower electronic states (160 atoms): 50 s on one H100.", "ωB97M-V single points on 4 structures in our DFT code, with a search for lower electronic states (160 atoms): 116 s on one H100.", "r²SCAN+rVV10 force constants by finite differences in our DFT code, 5 runs (155 to 160 atoms): 509 to 1,183 s each on 16 vCPUs (AMD EPYC, Intel Xeon).", "r²SCAN+rVV10 force constants by finite differences in our DFT code, 2 runs (3 to 5 atoms): 35 to 64 s each on 8 vCPUs (AMD EPYC)."]}